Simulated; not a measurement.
{"fragment": "SiHCl2", "formula": "SiHCl2", "covered_by": "dmap*, 3 in the cell, or 1.9 a nm²", "abbreviations": {"dmap": "1-dimethylamino-2-propoxide, C5H12NO"}, "face": "NiSi(111)", "about": "Part of a network of reactions for the thermal atomic layer deposition of NiSi on itself. The slab was cut from the crystal at rev-vdW-DF2's lattice (a = 5.156, b = 3.364, c = 5.600 Å), and is 8.2 Å thick, with its lowest 57% of atoms held and Ni and Si outermost. In rev-vdW-DF2 it had the lowest surface energy, by only 1 to 3%, of 39 endings of 9 low-index faces that aren't polar, each in its smallest cell, at chemical potentials midway between those of the film's equilibria with its two neighbouring solids. In rev-vdW-DF2's tests of this slab with Cl, CO and an adatom, a finer k-mesh than the energies' moved an energy of adsorption by up to 0.01 eV (0.8%), a wider cell (where the site was the same) by 0.009 eV (0.7%), and more held layers by 0.03 eV (2.3%), where the percentages are of those energies' mean size.", "method": "Plane-wave PAW DFT in our DFT code. rev-vdW-DF2 made the structures and vibrations, from starts that learned potentials proposed, and r²SCAN+rVV10, optB88-vdW and RPBE are single points on those structures. optB88-vdW is close kin to rev-vdW-DF2, so their agreement shows little. RPBE has no dispersion, so it binds large fragments too weakly, to the slab and to each other. A star marks what is adsorbed. Energies are electronic, with no zero-point energy unless they say so. PET-MAD ran with D3 dispersion. The slab is Ni56Si64, with its lowest 68 atoms held, in a cell of 1.54 nm² by 27.5 Å, with a dipole correction. Its k-mesh is 2×2 shifted for structures and 3×3 shifted for energies, which are extrapolated from a Gaussian smearing of 0.2 eV. Each energy had a search for lower electronic states. rev-vdW-DF2's also tested for a magnet, and the other methods have spin only where it found one. In a bond or a structure the slab's atoms are marked (s) and the layer's (l), and z is from the slab's highest atom under the layer alone. Atoms count as bonded within 1.22 times the sum of their covalent radii plus 0.1 Å, and hollows of different stacking aren't told apart. Wavenumbers are with the slab held still, so by the reduced mass the stretch of a bond to one of its atoms is too low, by up to about half where that atom is much the lighter. The layer is held still too, so the stretch of a heavy atom's bond to one of its light atoms can be several times too low. The layer's copies are spectators, and whatever the equation names is added to them. Every structure has that same count, which stay whole on the slab but are arranged anew, and its energy is taken against the layer alone, as its own search arranged it, which needn't be the lowest way. What is added can squeeze the spectators into the rest of a small cell, which can cost more than on a wide face at this coverage. Only a metal atom that is added, bare or in a complex, may bond to spectators, and not if one of its ligands is their like. Any other bond to one counts as another species, and so as another step. Whether such a layer would form, or last at a process's temperature, isn't tested here.", "the_layer_alone_in_rev-vdW-DF2": {"copies_by_their_bonds": {"N to 1 Si; O to 1 Si": 3}}, "known_errors": ["Against 9 binding energies of H, O and small molecules on Ru, Rh and Ir, derived from measurements, the mean absolute error was 0.33 eV (29% of the mean size) in rev-vdW-DF2, 0.49 (43%) in r²SCAN+rVV10, 0.33 (29%) in optB88-vdW and 0.29 (25%) in RPBE. In rev-vdW-DF2, all of them were too strong. RPBE's error is mostly that of NH₃ and two alkanes, which it binds too weakly or not at all. In rev-vdW-DF2, 7 differences between them of over 0.2 eV (0.61 on average) were 25% off, and 100% had the right sign. So rev-vdW-DF2 missed our pass mark (0.2 eV and 25%, with differences under 50% off and 85% right in sign). Trends between faces are barely tested. No measured case had a halogen, a precursor or a large ligand, or was on Mo or a compound.", "That check is of clean faces. Among spectators only two values were checked, water's binding among O on Ru and CO's barrier to burning among O on Rh (with 0.44 of a layer, against the measured 0.5), and the mean absolute error was 0.18 eV (20% of the mean size) in rev-vdW-DF2, 0.33 (37%) in r²SCAN+rVV10, 0.18 (21%) in optB88-vdW and 0.27 (30%) in RPBE. These are too few for a pass.", "A lower arrangement may exist. A fragment that is no step's reactant has seldom had such a start.", "Of 161 random states and tops on covered faces, a search twice as long from another seed found one lower by over 0.1 eV for 29 (18%), by 1.12 eV at most, and only a higher one for 25. It found one for 1 of the 2 that had none.", "In 14 random cases with no spin in the narrower cells, VASP's r²SCAN+rVV10 gave the saddles' heights over their two ends within 0.008 eV of this program's on average (1.0% of their mean size), and 0.04 eV at worst."], "search": "The learned potential PET-MAD relaxed 64 starts, and then 48 changes to the lowest. Some were set aside, as it broke up (6 starts). Another learned potential relaxed the lowest again. DFT relaxed 4 of the proposed structures.", "reaction": "2 HCl(g) + SiH4(g) → SiHCl2* + 2.5 H2(g)", "its_energy_eV": {"covered": {"rev-vdW-DF2": -2.79, "r²SCAN+rVV10": -2.95, "optB88-vdW": -3.03, "RPBE": -2.06, "range": "0.97 eV, 36% of their mean size (0.24 eV without RPBE)", "signs": "agree"}, "clean": {"rev-vdW-DF2": -2.65, "r²SCAN+rVV10": -2.81, "optB88-vdW": -2.76, "RPBE": -1.89}}, "rise_from_the_clean_face_eV": {"rev-vdW-DF2": -0.14, "r²SCAN+rVV10": -0.14, "optB88-vdW": -0.27, "RPBE": -0.17, "range": "0.13 eV, 72% of their mean size (0.13 eV without RPBE)", "signs": "agree"}, "in_rev-vdW-DF2": {"bonded": "Si to 1 Si", "bonded_on_the_clean_face": "Si to 1 Si", "bonds_to_the_slab_Å": {"Si2–Si(s)": [2.34]}, "own_bonds_Å": {"Cl1–Si2": 2.1, "Si2–H3": 1.49, "Si2–Cl4": 2.12}, "bader_charge_e": -0.46, "bader_charges_e": {"Cl1": -0.76, "Si2": 1.7, "H3": -0.64, "Cl4": -0.76}, "work_function_eV": {"the_layer_alone": 2.56, "with_it": 3.43}, "wavenumbers_cm-1": "34 42 65 102 108 184 277 453 483 693 751 2150", "to_the_nearest_spectators_Å": ["H3–H(l) 2.23", "Cl4–H(l) 2.85", "Cl4–H(l) 2.98"], "structure_Å": "Cl1 0.00 0.00 3.44; Si2 -0.48 1.61 2.18; H3 -1.82 2.09 2.64; Cl4 0.78 3.19 2.82; Si(s) -0.25 1.00 -0.06; H(l) -2.97 0.58 3.81; H(l) 3.35 4.22 2.14; H(l) -1.49 5.06 2.35"}, "notes": ["Some of the clean face's values are from a cell of another width."], "run_times": ["a search for a fragment's layers with the learned potential PET-MAD (272 atoms): 9,160 s on 16 vCPUs (AMD EPYC).", "anneals by molecular dynamics, and relaxations with a learned potential, and not DFT (177 atoms): 153 s on one shared H100.", "relaxations with a learned potential, and not DFT, 2 runs (177 to 181 atoms): 2 s each on one shared H100.", "rev-vdW-DF2 relaxation of a slab in our DFT code, 8 runs (177 to 181 atoms): 172 to 1,119 s each on 16 vCPUs (AMD EPYC, Intel Xeon).", "rev-vdW-DF2 single point on a slab in our DFT code, with a search for lower electronic states, 4 runs (177 to 181 atoms): 72 to 1,631 s each on 16 vCPUs (AMD EPYC, Intel Xeon).", "a search for a fragment's poses with the learned potential PET-MAD (124 atoms): 764 s on 16 vCPUs (Intel Xeon).", "a search for a fragment's poses among spectators with the learned potential PET-MAD (181 atoms): 815 s on 16 vCPUs (Intel Xeon).", "r²SCAN+rVV10 single point on a slab in our DFT code, with a search for lower electronic states, 2 runs (177 to 181 atoms): 655 to 1,168 s each on 16 vCPUs (AMD EPYC, Intel Xeon).", "optB88-vdW single point on a slab in our DFT code, with a search for lower electronic states, 2 runs (177 to 181 atoms): 127 to 128 s each on 16 vCPUs (AMD EPYC, Intel Xeon).", "RPBE single point on a slab in our DFT code, with a search for lower electronic states, 2 runs (177 to 181 atoms): 108 to 109 s each on 16 vCPUs (AMD EPYC, Intel Xeon).", "rev-vdW-DF2 force constants of an adsorbate by finite differences in our DFT code (181 atoms): 3,705 s on 16 vCPUs (Intel Xeon)."]}